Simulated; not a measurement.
{"formula": "Sm2CdGe2", "space_group": "P4/mbm", "property": "optical response and colour of a metal", "method": {"name": "r²SCAN", "program": "our DFT code", "known_error": "In our tests on 21 metals, its reflectance near 633 nm missed the measured one by 4 percentage points in the median, but by 19 to 28 in copper, TiN and AuAl₂, and in an earlier test by 38 in VN."}, "notes": ["The spectrum is that of independent particles, without local fields or spin–orbit coupling. The free electrons' damping isn't calculated, but taken as 0.1 eV. The transitions between bands are smeared by 0.1 eV, and their lifetimes, which would smooth peaks and dips, are left out.", "A reflectance is a flat surface's at normal incidence, and the colour is that of its mirror reflection in daylight. They and ε are means over polarisations. The film is free-standing and has that mean ε, and the sunlight is AM1.5G. The sphere is far smaller than the wavelength, and a value for a range is a mean over photon energy. The dip is the lowest clear local minimum from 390 to 750 nm, and its place is only rough.", "The 4f electrons of Sm are held in the core, so every transition from or to them is missing.", "The lowest plasmon is taken as the first energy at which ε₁ rises through zero with an ε₂ under 2, or under 5 if that zero is sharp. The strongest peak of energy loss can lie far higher. Over 8 eV ε₁ often grazes zero, so the plasmon can be many eV wide, and another zero could have counted. Its energy hasn't been tested against measurement.", "The remaining notes are on the crystal's structure and ground state.", "Sm is calculated as trivalent, with its 4f electrons held in the core, so their moment and levels are left out. Its PAW file is pslibrary's, regenerated with an added f projector that was set by agreement with VASP."], "values": {"unscreened_plasma_energy_of_free_electrons_eV": 2.8, "least_unscreened_plasma_energy_over_polarisations_eV": 2.57, "polarisation_of_plasmon_and_onset": "along c", "lowest_plasmon_eV": 14.43, "interband_onset_eV": null, "reflectance_percent": {"450 nm": 51, "550 nm": 52, "633 nm": 48, "650 nm": 47}, "permittivity_at_633_nm": {"ε1": 14, "ε2": 20}, "dip_in_reflectance": {"wavelength_nm": 490, "reflectance_percent": 48}, "interband_ε2": {"0.5 eV": 21, "0.75 eV": 20, "1 eV": 17, "1.25 eV": 19, "1.5 eV": 18, "2 eV": 21, "3 eV": 20, "5 eV": 8.2}, "colour_CIELAB": {"L*": 76, "a*": 0, "b*": 0, "C*": 0}, "sunlight_absorbed_by_an_opaque_piece_percent": 51, "daylight_through_a_10_nm_film_percent": 21, "width_of_hyperbolic_range_eV": 0.0, "absorption_of_a_small_sphere_in_water_um2_per_um3": {"400 to 700 nm": 11, "700 to 1350 nm": 4.6}, "mean_interband_ε2_from_800_to_2500_nm": 19}, "structure": {"cell": {"a": 7.404, "c": 4.279}, "sites": [["Sm", "4g", 0.1794, 0.6794, 0], ["Cd", "2b", 0, 0, 0.5], ["Ge", "4h", 0.3804, 0.8804, 0.5]], "relaxed_in": "r²SCAN", "starting_structure": "a calculated one from the Materials Project"}, "ground_state": {"method": "r²SCAN", "program": "our DFT code", "energy_above_hull_meV_per_atom": 0, "magnetic_order_without_4f_moments": "none"}, "notes_on_the_results": {"notes": ["The free electrons' plasma energy is 2.80 eV (2.6 across c and 3.2 along c). The plasmon is given for light polarised along c, where the crystal conducts best. That polarisation's ε₁ first rises through zero at 0.83 eV, but with an ε₂ of 11 that is too damped to count as a plasmon. The lowest zero that is sharp, or has little loss, is the plasmon at 14.43 eV.", "Up to 8 eV, the mean ε₂ of the transitions between bands has local peaks of 24 at 2.1 eV and 22 at 2.8 eV. For light polarised along c, the ε₂ of the transitions between bands is already over 1 at 0.3 eV, the lowest energy that is looked at, so no onset is given. A clear window, in which it stays under 1 just above the plasmon, is looked for only where the plasmon lies under 5 eV.", "At 633 nm, depending on the polarisation, it reflects 48% across c and 50% along c, a contrast of 2 points.", "The absorption of a small sphere of it in water has no strong, clear peak between 0.5 and 5 eV, but rises to 66 μm² per μm³ by 5 eV. The sphere's plasmon needs ε₁ near −3.5 and a small ε₂.", "From 3.01 eV to 4.43 eV, ε₁ is negative for one polarisation and positive for another, and that is the widest of several such stretches. But to count as hyperbolic it has to be larger in size than ε₂ in both, and no such range is 0.05 eV wide. Within that stretch it comes nearest at 3.77 eV, where ε is −5.2 + 16i across c and 3.3 + 11i along c."]}, "run_times": {"this_property": ["Our DFT code, r²SCAN single point with independent-particle optics (10 atoms, 250 k-points, 86 empty bands): 20 min on 4 vCPUs (AMD EPYC)."]}}